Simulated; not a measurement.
{"formula": "UNpO5", "space_group": "C2/c", "property": "magnetic ground state among collinear orders", "method": {"name": "r²SCAN+U (U = 1 eV on uranium and 1 eV on Np)", "program": "dft", "known_error": "Our tests don't give its error for the magnetic order of a compound of Np or Pu, and it can choose the wrong order, or give one to a crystal that really has none."}, "notes": ["The moments are spins alone, and a site's is that within a sphere whose radius is about 0.4 of its atom's shortest bond.", "A label such as O1 counts that element's sites, in the structure's order.", "The values with spin–orbit coupling rest on a further run, with no atom moved and the spins started along c. All the others leave it out. A small change in an actinide's spin doesn't show that the coupling matters little.", "The moments on uranium and neptunium are the spins alone, without the orbital moment, which opposes the spin and is usually as large or larger. The real moments on uranium and neptunium, and their order, may be quite different, or they may vanish.", "In our tests on UO₂, CeO₂ and CeF₃, the gap in r²SCAN+U was about 1 to 3 eV too narrow (against the measured gaps in Chen and Kaltsoyannis, J. Phys. Chem. C 126, 11426, 2022; Lukens et al., Chemical Science, 2023; and Itoh et al., Journal of Luminescence, 2009).", "With spin–orbit coupling a gap in r²SCAN+U is usually too narrow, so it needn't be nearer the real one than the gap without."], "caution": "Some of these results are doubtful; see the notes after them.", "values": {"magnetic_order": "antiferromagnetic", "kind_of_order_is_decided_in_this_method": true, "net_moment_μB_per_formula_unit": 0.0, "site_moments_μB": {"U": [0.79, -0.79], "Np": [1.77, -1.77], "O1": [0.05, -0.05], "O2": [0.08, -0.08], "O3": [0.03, -0.03]}, "with_spin_orbit": {"sizes_of_spin_moments_μB": {"U": 0.72, "Np": 1.65}}, "without_it_on_the_same_k_points": {"sizes_of_spin_moments_μB": {"U": 0.79, "Np": 1.77}}, "list_of_orders": [{"order": "the ground state's order (spins opposed in none of the Np–U pairs at 3.69 Å, none of the Np–Np pairs at 4.04 Å, all of the U–U pairs at 4.07 Å, all of the Np–U pairs at 4.12 Å and half at 4.19 Å)", "energy_meV_per_magnetic_atom": -3.6}, {"order": "spins opposed in none of the Np–U pairs at 3.69 Å, none of the Np–Np pairs at 4.04 Å, none of the U–U pairs at 4.07 Å, none of the Np–U pairs at 4.12 Å and all at 4.19 Å", "energy_meV_per_magnetic_atom": -0.1}, {"order": "parallel spins", "energy_meV_per_magnetic_atom": 0}, {"order": "Np opposed to U (spins opposed in all of the Np–U pairs at 3.69 Å, none of the Np–Np pairs at 4.04 Å, none of the U–U pairs at 4.07 Å, all of the Np–U pairs at 4.12 Å and all at 4.19 Å)", "energy_meV_per_magnetic_atom": 1.0}]}, "structure": {"cell": {"a": 9.289, "b": 6.673, "c": 8.087, "beta": 115.64}, "sites": [["U", "4e", 0, 0.4627, 0.25], ["Np", "4a", 0, 0, 0], ["O", "4e", 0, 0.1036, 0.25], ["O", "8f", 0.0082, 0.2972, 0.9655], ["O", "8f", 0.2281, 0.468, 0.3611]], "relaxed_in": "r²SCAN+U (U = 1 eV on uranium and 1 eV on Np)", "starting_structure": "a calculated one from the Alexandria database"}, "ground_state": {"method": "r²SCAN+U", "program": "dft", "energy_above_hull_meV_per_atom": 42}, "notes_on_the_results": {"notes": ["By their coarse meshes of k-points, the list's energies can be several meV off.", "Spins are parallel out to 4.04 Å, and opposed in all of the U–U pairs at 4.07 Å and in all of the Np–U pairs at 4.12 Å. The pairs that O bridges at over 140° are Np–O–Np at 4.04 Å (142°), all parallel; Np–O–U at 4.12 Å (142°), all opposed; and Np–O–U at 4.19 Å (176°), half opposed.", "This is the lowest state found from 12 collinear starts. The list's distances and energies, per U or Np atom, are from rougher runs with fewer k-points, on the structure relaxed from parallel spins. With the full k-points, and relaxed only where that promised a gain, this state lies 3.6 meV per U or Np atom below parallel spins. Relaxing this order promised next to no gain, so its structure is the one to which the parallel start relaxed. The list leaves out further states, from +0.3 up.", "The electrons with a U may settle in several states, and this is the lowest that a search found in this cell."]}}